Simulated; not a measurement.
{"formula": "Bi4MnTe7", "space_group": "C2/m", "property": "orbital make-up of the electronic states", "method": {"name": "r²SCAN+rVV10, with Löwdin's projections of the states", "program": "our DFT code", "known_error": "In our tests on 61 crystals, our DFT code and VASP agreed within 0.05 eV on a centre and 1 point on a share nine times in ten, but another choice of orbitals often changes a share by 10 to 60% of itself, and typically moves a centre by 0.1 eV, or by 0.3 for an early metal's d and 0.7 for a metal's p."}, "notes": ["Our DFT code projects the states on free atoms' orbitals, made orthogonal by Löwdin's method, and our own script averages over energy, so counts and shares are approximate.", "A shell's centre is the mean energy of the middle 80% of its filled states, over all its element's atoms, and its marks are the means around their 10% and 90% points. Its count includes its share of the bonds, so a formally empty shell has one too.", "Energies are from the valence-band top, and states are counted down to −12 eV, or −17 for Bi 6s, Bi 6p, Te 5s and Te 5p. A shell may have gaps between its marks, so its centre is a mean and needn't be a level. Weight in a distant band can pull a mark far out, and the centre too.", "The shares of the highest filled and the lowest empty state are means over any states that are degenerate with them. Those within 0.3 eV can differ, since a flatter band nearby can outweigh that state.", "The rest of the states lies in shells that aren't named, such as most elements' outer s, or in no orbital, as between the atoms. Most metals' empty p shells aren't projected on, so their neighbours' counts and shares take in part of that weight.", "These states are calculated without spin–orbit coupling, which would split Bi 6p and Te 5p, and could mix or swap the make-up of the band edges.", "The remaining notes are on the crystal's structure and ground state.", "A non-collinear magnetic order, of which none was calculated, may be lower.", "The ground state's band edges weren't searched for again with spin–orbit coupling, so its gap with that may be too wide. The ground state's two gaps alone don't show whether spin–orbit coupling has inverted the bands.", "Without spin–orbit coupling, the gap in r²SCAN+rVV10 of a compound of Pb, Bi or Po can be far wider than the real one, as it is in PbTe and Bi₂Te₃.", "With spin–orbit coupling a gap in r²SCAN+rVV10 is usually too narrow, unless the bands are inverted, so it needn't be nearer the real one than the gap without.", "r²SCAN+rVV10 can choose the wrong magnetic order, or give one to a crystal that really has none."], "values": {"filled_shells": {"Bi 6s": {"electrons_per_atom": 2.0, "centre_eV": -10.79, "lower_mark_eV": -12.8, "upper_mark_eV": -4.9}, "Bi 6p": {"electrons_per_atom": 2.6, "centre_eV": null, "lower_mark_eV": null, "upper_mark_eV": -1.5}, "Mn 3d": {"electrons_per_atom": 5.4, "centre_eV": -3.26, "lower_mark_eV": -4.1, "upper_mark_eV": -1.5}, "Te 5s": {"electrons_per_atom": 1.9, "centre_eV": -10.65, "lower_mark_eV": -12.4, "upper_mark_eV": -7.6}, "Te 5p": {"electrons_per_atom": 4.5, "centre_eV": -2.18, "lower_mark_eV": -4.7, "upper_mark_eV": -0.5}}, "shares_within_0.3_eV_of_the_valence_band_top_percent": {"Te 5p": 81, "Mn 3d": 7, "Bi 6p": 4, "Bi 6s": 4, "Te 5s": 1, "the rest": 2}, "shares_within_0.3_eV_of_the_conduction_band_bottom_percent": {"Bi 6p": 62, "Te 5p": 24, "Te 5s": 7, "Mn 3d": 3, "Bi 6s": 1, "the rest": 4}, "shares_of_the_highest_filled_state_percent": {"Te 5p": 79, "Mn 3d": 12, "Bi 6p": 3, "Bi 6s": 3, "Te 5s": 1, "the rest": 2}, "shares_of_the_lowest_empty_state_percent": {"Bi 6p": 68, "Te 5p": 17, "Te 5s": 8, "Mn 3d": 3, "Bi 6s": 1, "the rest": 3}}, "structure": {"cell": {"a": 14.332, "b": 4.37, "c": 13.321, "beta": 105.26}, "sites": [["Bi", "4i", 0.1246, 0, 0.4314], ["Bi", "4i", 0.323, 0, 0.1575], ["Mn", "2a", 0, 0, 0], ["Te", "2d", 0, 0.5, 0.5], ["Te", "4i", 0.0244, 0, 0.7993], ["Te", "4i", 0.26, 0, 0.6491], ["Te", "4i", 0.3515, 0, 0.9464]], "relaxed_in": "r²SCAN+rVV10", "starting_structure": "a guess, made by putting other elements into another crystal's structure, and relaxing or resizing it with learned potentials"}, "ground_state": {"method": "r²SCAN+rVV10", "program": "our DFT code", "energy_above_hull_meV_per_atom": 40, "magnetic_order": "antiferromagnetic"}, "notes_on_the_results": {"notes": ["Part of Bi 6p lies far down, among the s bands, which pull its lower mark down to −9.0 eV, and can pull its centre too, which comes out at −3.52 eV, so neither is given as a value."]}, "run_times": {"this_property": ["Our DFT code, r²SCAN+rVV10 single point with density of states (24 atoms, 147 k-points, 676-point k-mesh for the density of states, spin-polarised): 6.5 min on 16 vCPUs (AMD EPYC)."]}}